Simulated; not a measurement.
{"formula": "YBiO2Se", "space_group": "P2_1/m", "property": "orbital make-up of the electronic states", "method": {"name": "r²SCAN, with Löwdin's projections of the states", "program": "our DFT code", "known_error": "In our tests on 61 crystals, our DFT code and VASP agreed within 0.05 eV on a centre and 1 point on a share nine times in ten, but another choice of orbitals often changes a share by 10 to 60% of itself, and typically moves a centre by 0.1 eV, or by 0.3 for an early metal's d and 0.7 for a metal's p."}, "notes": ["Our DFT code projects the states on free atoms' orbitals, made orthogonal by Löwdin's method, and our own script averages over energy, so counts and shares are approximate.", "A shell's centre is the mean energy of the middle 80% of its filled states, over all its element's atoms, and its marks are the means around their 10% and 90% points. Its count includes its share of the bonds, so a formally empty shell has one too.", "What a shell has below the lowest energy that is counted, as in the 2s bands of N, O and F, is left out, so its count can be short.", "Energies are from the valence-band top, and states are counted down to −12 eV, or −17 for Bi 6s. A shell may have gaps between its marks, so its centre is a mean and needn't be a level. Weight in a distant band can pull a mark far out, and the centre too.", "The shares of the highest filled and the lowest empty state are means over any states that are degenerate with them. Those within 0.3 eV can differ, since a flatter band nearby can outweigh that state.", "The rest of the states lies in shells that aren't named, such as most elements' outer s, or in no orbital, as between the atoms. Most metals' empty p shells aren't projected on, so their neighbours' counts and shares take in part of that weight.", "The d shell of Y is wide enough to take in part of the neighbours' states, so its weight in the filled states can be too high.", "These states are calculated without spin–orbit coupling, which would split Bi 6p and Se 4p.", "The remaining notes are on the crystal's structure and ground state.", "Without spin–orbit coupling, the gap in r²SCAN of a compound of Pb, Bi or Po can be far wider than the real one, as it is in PbTe and Bi₂Te₃.", "With spin–orbit coupling a gap in r²SCAN is usually too narrow, so it needn't be nearer the real one than the gap without."], "values": {"filled_shells": {"Y 4d": {"electrons_per_atom": 1.3, "centre_eV": -3.29, "lower_mark_eV": -7.7, "upper_mark_eV": -0.9}, "Bi 6s": {"electrons_per_atom": 1.8, "centre_eV": -9.14, "lower_mark_eV": -11.1, "upper_mark_eV": -1.7}, "Bi 6p": {"electrons_per_atom": 1.5, "centre_eV": -4.18, "lower_mark_eV": -6.1, "upper_mark_eV": -1.9}, "O 2p": {"electrons_per_atom": 4.9, "centre_eV": -3.54, "lower_mark_eV": -5.6, "upper_mark_eV": -1.9}, "Se 4p": {"electrons_per_atom": 4.8, "centre_eV": -1.35, "lower_mark_eV": -3.3, "upper_mark_eV": -0.5}}, "shares_within_0.3_eV_of_the_valence_band_top_percent": {"Se 4p": 70, "O 2p": 16, "Bi 6s": 7, "Y 4d": 4, "Bi 6p": 1, "the rest": 2}, "shares_within_0.3_eV_of_the_conduction_band_bottom_percent": {"Bi 6p": 52, "Y 4d": 18, "O 2p": 7, "Se 4p": 4, "the rest": 18}, "shares_of_the_highest_filled_state_percent": {"Se 4p": 55, "O 2p": 29, "Bi 6s": 12, "Bi 6p": 2, "the rest": 2}, "shares_of_the_lowest_empty_state_percent": {"Bi 6p": 53, "Y 4d": 18, "O 2p": 7, "Se 4p": 2, "Bi 6s": 1, "the rest": 20}}, "structure": {"cell": {"a": 6.527, "b": 3.996, "c": 7.701, "beta": 105.68}, "sites": [["Y", "2e", 0.184, 0.25, 0.4258], ["Bi", "2e", 0.1883, 0.25, 0.9098], ["O", "2e", 0.9809, 0.25, 0.6267], ["O", "2e", 0.9965, 0.25, 0.1214], ["Se", "2e", 0.5572, 0.25, 0.2901]], "relaxed_in": "r²SCAN", "starting_structure": "a calculated one from the Alexandria database"}, "ground_state": {"method": "r²SCAN", "program": "our DFT code", "energy_above_hull_meV_per_atom": 82, "magnetic_order": "none"}, "run_times": {"this_property": ["Our DFT code, r²SCAN single point with density of states (10 atoms, 112 k-points, 1,008-point k-mesh for the density of states): 21 s on 16 vCPUs (AMD EPYC)."]}}